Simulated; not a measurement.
{"formula": "MoSi2", "space_group": "I4/mmm", "property": "dilute substitutional solute", "of": {"solute": "Hf"}, "method": {"name": "r²SCAN supercell, relaxed in a fixed cell and corrected for its strain", "program": "dft", "known_error": "In pure non-magnetic metals, plain r²SCAN missed 22 measured heats of solution by 0.13 eV on average and up to 0.5, 32 changes of volume by 0.6 Å³ and up to 3.8, with transition metals' the worst, and 18 bindings with a vacancy by 0.07 eV and up to 0.2, and all three heats at saturation were 0.3 to 0.7 eV too high; no compound was checked."}, "notes": ["One atom of Hf took the place of one of Mo or Si in a supercell of 60 atoms that repeats every 10.1 Å, and the atoms were relaxed in the fixed cell. Each of two unlike sites was calculated.", "No site between the atoms was calculated. Each relaxation kept its starting symmetry, so a lower form with less would have been missed. Zero-point motion and the entropy of vibrations are left out."], "values": {"replaces": "Mo", "heat_of_solution_from_its_element_eV": -0.06, "chemical_potential_of_the_replaced_atom_for_that_heat_from_its_element_eV": -1.41, "heat_of_solution_at_saturation_eV": 1.65, "change_of_volume_Å3_per_solute_atom": 7.0, "strongest_binding_with_a_neighbouring_vacancy_that_is_not_rare_at_that_chemical_potential_eV": null}, "structure": {"cell": {"a": 3.202, "c": 7.819}, "sites": [["Mo", "2a", 0, 0, 0], ["Si", "4e", 0, 0, 0.3353]], "relaxed_in": "r²SCAN", "starting_structure": "a measured one from the Crystallography Open Database"}, "ground_state": {"method": "r²SCAN", "program": "dft", "energy_above_hull_meV_per_atom": 0, "magnetic_order": "none"}, "notes_on_the_results": {"notes": ["With a lone vacancy of Si, a check fails. The electrons or holes that it frees crowd the bands of so small a supercell, which can make its energy far too high. So any figure below for the binding energy is only as calculated, and doesn't count as a value.", "Its heat of solution on Mo is −0.06 eV, counted from hcp Hf (space group P6_3/mmc), so dissolving it gives off heat. That is for the growth of the host that favours the solute most, with a chemical potential, counted from the element at 0 K, of −1.41 eV for Mo, in equilibrium with elemental Si. It would be 1.11 eV on Si, in the growth that favours each. So those differences aren't site preferences. In a growth in which the host is poorest in Mo, the Hf prefers the site of Mo to that of Si by 1.72 eV. In a growth in which the host is poorest in Si, the Hf prefers the site of Mo to that of Si by 0.06 eV. At saturation the heat on Mo is 1.65 eV, with chemical potentials, counted from the elements at 0 K, of −1.71 eV for Hf and −1.41 eV for Mo, in equilibrium with elemental Si and solid HfSi from the Materials Project. The higher that is, the less dissolves.", "Relaxing moves the nearest atoms: 10 Si by 0.03 Å outwards on average. By the cell's stress and the host's bulk modulus, each atom of Hf would swell the crystal by 7.0 Å³, or 52% of a mean atom's volume. For the fixed cell's strain, 0.03 eV has been taken off its energy there. No moment was put on the solute.", "Its binding energy with a vacancy of Mo at 3.20 Å is −0.37 eV, so they repel. There the Hf, which is on Mo, moves 0.02 Å towards the empty site. With other neighbours it is 0.66 eV for Si at 2.60 Å and 0.48 eV for Si at 2.62 Å. Each is counted from the solute and the vacancy in cells of their own, with every cell corrected for its strain. A lone vacancy takes 2.51 eV on Mo and 2.95 eV on Si, in the growth for which the heat of solution is given. A kind that takes over 0.3 eV more than the cheapest is rare, and its binding doesn't count."]}, "run_times": {"this_property": ["Choice of a supercell: 4 s on 16 vCPUs (Intel Xeon).", "r²SCAN single point, 3 runs (3 atoms, 4,000 k-points): 35 to 55 s each on 4 vCPUs (Intel Xeon), summing to 2.4 min.", "r²SCAN single point, 14 runs: from 20 s (59 atoms, 3×3×3 k-mesh, spin-polarised) to 4.0 min (59 atoms, 200 k-points) on 16 vCPUs (AMD EPYC), summing to 19 min.", "r²SCAN relaxation in a fixed cell, 14 runs (3×3×3 k-mesh): from 16 s (60 atoms, 4 steps) to 77 s (59 atoms, 7 steps) on 16 vCPUs (AMD EPYC), summing to 8.4 min.", "Together these used 7.4 vCPU-hours.", "Its runs, timed or not, include those on the perfect crystal, but not any shared ones behind its elements' energies and its competing phases."]}}